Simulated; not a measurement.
{"formula": "Mn2Am2O7", "space_group": "Fd-3m", "property": "electric field gradients and quadrupole couplings", "method": {"name": "r²SCAN+U (U = 1.7 eV on Mn)", "program": "dft", "known_error": "In our tests on 74 crystals, none a known magnet or with a U, 83 quadrupole couplings lay typically 10% from the measured ones, but small ones can be far off, and in four salts with nearly degenerate d orbitals Fe's Mössbauer splittings were mostly 1.6 to 3 times too large."}, "notes": ["The gradients are for atoms at rest. Vzz is the tensor's principal value of largest size. A coupling is the size of eQVzz/h, for the isotope's tabulated quadrupole moment Q (Stone, IAEA, INDC(NDS)-0833, 2021). A site's number counts its element's sites in the structure's order.", "Spin–orbit coupling is left out, which can move the gradients at and beside Am. In our tests it moved some heavy elements' by next to nothing, and Bi's in Bi₂Se₃ by over half.", "The gradients are those of the magnetic state, whose order, uneven filling of the orbitals or slight distortion can give a site a gradient or an asymmetry that the structure's symmetry forbids. Where it makes a site's atoms differ, the largest is given. An NQR line leaves out the hyperfine field of that order, which would split it.", "The remaining notes are on the crystal's structure and ground state.", "Nearly all the compounds of Am from which the hull is built are copies of like elements' compounds, so a missing competing phase is likelier than usual.", "A partly filled 5f shell has several states in r²SCAN, and a calculation can end in one that is up to 0.1 eV per atom above the lowest, with another gap and another ranking of the magnetic orders. In our tests against measurement, r²SCAN bound trivalent americium too weakly, by about 0.8 eV for each Am atom, and tetravalent by 0.4. So it can make americium divalent where it really isn't.", "The ground state's moments on americium are the spins alone, without the orbital moments that spin–orbit coupling brings. In trivalent americium, the usual kind, the orbital moment cancels the spin, so americium may really have no moment.", "r²SCAN puts the filled 5f levels of americium too high and the empty ones too low, which can close a gap, and then makes its magnetic order unreliable.", "r²SCAN+U can choose the wrong magnetic order, or give one to a crystal that really has none."], "caution": "The crystal's structure or ground state is in some doubt; see the notes after the results.", "structure": {"origin_choice": 2, "cell": {"a": 10.127}, "sites": [["Mn", "16c", 0, 0, 0], ["Am", "16d", 0.5, 0.5, 0.5], ["O", "8b", 0.375, 0.375, 0.375], ["O", "48f", 0.332, 0.125, 0.125]], "relaxed_in": "r²SCAN+U (U = 1.7 eV on Mn)", "starting_structure": "a guess, made by putting other elements into another crystal's structure, with its cell estimated from like compounds, by learned potentials and a fit to DFT's volumes"}, "values": {"sites": {"Mn": {"Vzz_1e21_V_per_m2": 2.35, "asymmetry": 0.0, "Vzz_axis": "along ⟨111⟩", "isotope": "55Mn", "quadrupole_coupling_size_MHz": 18.7, "highest_NQR_line_MHz": 5.62}, "Am": {"Vzz_1e21_V_per_m2": null}, "O1": {"Vzz_1e21_V_per_m2": 0.0}, "O2": {"Vzz_1e21_V_per_m2": 5.73, "asymmetry": 0.78, "isotope": "17O", "quadrupole_coupling_size_MHz": 3.54, "highest_NQR_line_MHz": 0.972}}}, "ground_state": {"method": "r²SCAN+U", "program": "dft", "energy_above_hull_meV_per_atom": 46, "magnetic_order": "ferromagnetic"}, "notes_on_the_results": {"notes": ["In 10²¹ V/m², Vzz comes out as −37.2 (asymmetry 0.00) at Am. That isn't given as a value, since the f shell may be partly filled, and this calculation can't be relied on for which of its orbitals are filled.", "Among the atoms of Mn, Vzz lies along 4 different directions.", "By Löwdin's projections, Mn's d orbitals hold 4.96 electrons, and dxy + dx²−y² − (dxz + dyz)/2 − dz² is −0.03, with z along the axis of Vzz. These counts move charge from anions to cations, so they compare only between sites with like neighbours, and to about 0.03 electron. A positive imbalance makes Vzz more positive, but uneven p orbitals, which aren't counted, often outweigh it.", "At O2, a coarser mesh of k-points may change the gradient by up to a quarter, or by 0.04 × 10²¹ V/m² where it is small.", "The remaining notes are on the crystal's structure and ground state.", "The Mn ions lie on a symmetry axis and, by a rough count from the net moment, may have their d level partly filled, and no run started from a Jahn–Teller distortion that alternates from ion to ion. So r²SCAN+U could have missed a gap that needs such a distortion, or an order of the orbitals or charges.", "The electrons with a U may settle in several states, and this is the lowest that a search found in this cell.", "The crystal comes out as a metal with its U, which suits insulators: a U favours moments, and an order of charges or orbitals that would open a gap can be missed."]}, "run_times": {"this_property": ["r²SCAN+U single point with electric field gradients, 2 runs (22 atoms, spin-polarised): 30 s (7×7×7 k-mesh) and 38 s (9×9×9 k-mesh) on 16 vCPUs (Intel Xeon).", "r²SCAN+U single point (22 atoms, 7×7×7 k-mesh, spin-polarised): 30 s on 16 vCPUs (Intel Xeon).", "Together these used 26 vCPU-minutes."]}}